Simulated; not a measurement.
{"formula": "Zn3Sn", "space_group": "P-1", "property": "optical response and colour of a metal", "method": {"name": "r²SCAN", "program": "dft", "known_error": "In our tests on 21 metals, its reflectance near 633 nm missed the measured one by 4 percentage points in the median, but by 19 to 28 in copper, TiN and AuAl₂, and in an earlier test by 38 in VN."}, "notes": ["The spectrum is that of independent particles, without local fields or spin–orbit coupling. The free electrons' damping isn't calculated, but taken as 0.1 eV. The transitions between bands are smeared by 0.1 eV, and their lifetimes, which would smooth peaks and dips, are left out.", "A reflectance is a flat surface's at normal incidence, and the colour is that of its mirror reflection in daylight. They and ε are means over polarisations. The film is free-standing and has that mean ε, and the sunlight is AM1.5G. The sphere is far smaller than the wavelength, and a value for a range is a mean over photon energy.", "The lowest plasmon is taken as the first energy at which ε₁ rises through zero with an ε₂ under 2, or under 5 if that zero is sharp. The strongest peak of energy loss can lie far higher. Over 8 eV ε₁ often grazes zero, so the plasmon can be many eV wide, and another zero could have counted. Its energy hasn't been tested against measurement.", "The remaining notes are on the crystal's structure and ground state.", "r²SCAN puts grey tin, the reference for Sn, about 0.1 eV per atom too far below white tin, the metal (against the real difference in Mehl et al., arXiv:2010.07168). So a metal's formation energy can be about 0.1 eV too high for each Sn atom, as our fit to measured intermetallics also finds, with a wide scatter. That changes its energy above the hull only where elemental Sn is a competing phase."], "caution": "The crystal's structure or ground state is in some doubt; see the notes after the results.", "values": {"unscreened_plasma_energy_of_free_electrons_eV": 6.97, "least_unscreened_plasma_energy_over_polarisations_eV": 5.62, "polarisation_of_plasmon_and_onset": "in the direction in which the crystal conducts best", "lowest_plasmon_eV": 12.59, "interband_onset_eV": null, "reflectance_percent": {"450 nm": 81, "550 nm": 79, "633 nm": 78, "650 nm": 78}, "permittivity_at_633_nm": {"ε1": -30, "ε2": 36}, "interband_ε2": {"0.5 eV": 117, "0.75 eV": 89, "1 eV": 74, "1.25 eV": 60, "1.5 eV": 51, "2 eV": 34, "3 eV": 13, "5 eV": 2.2}, "plasmonic_quality_−ε1/ε2_at_633_nm": 0.82, "colour_CIELAB": {"L*": 91, "a*": 0, "b*": -2, "C*": 2}, "sunlight_absorbed_by_an_opaque_piece_percent": 21, "daylight_through_a_10_nm_film_percent": 10, "width_of_hyperbolic_range_eV": 0.0, "absorption_of_a_small_sphere_in_water_um2_per_um3": {"400 to 700 nm": 5.6, "700 to 1350 nm": 2.0}, "mean_interband_ε2_from_800_to_2500_nm": 76}, "structure": {"cell": {"a": 4.47, "b": 6.148, "c": 6.324, "alpha": 114.44, "beta": 108.42, "gamma": 93.45}, "sites": [["Zn", "2i", 0.2503, 0.36, 0.3046], ["Zn", "2i", 0.2242, 0.8281, 0.6392], ["Zn", "2i", 0.2883, 0.4345, 0.7714], ["Sn", "2i", 0.212, 0.8438, 0.1807]], "relaxed_in": "r²SCAN", "starting_structure": "a calculated one from the Materials Project"}, "ground_state": {"method": "r²SCAN", "program": "dft", "energy_above_hull_meV_per_atom": 120, "magnetic_order": "none"}, "notes_on_the_results": {"notes": ["The free electrons' plasma energy is 6.97 eV (8.4 at 19° from b, 6.6 at 29° from c and 5.6 at 55° from a). The plasmon is given for light polarised in the direction in which the crystal conducts best. With the transitions between bands, the lowest plasmon lies at 12.59 eV, where that polarisation's ε₁ rises through zero and ε₂, with the free electrons' part, is 0.52.", "For light polarised in the direction in which the crystal conducts best, the ε₂ of the transitions between bands is already over 1 at 0.3 eV, the lowest energy that is looked at, so no onset is given. A clear window, in which it stays under 1 just above the plasmon, is looked for only where the plasmon lies under 5 eV.", "At 633 nm, by axis, ε is −43 + 27i at 17° from b, −34 + 41i at 8° from c and −11 + 39i nearly perpendicular to the bc plane. Depending on the polarisation, the reflectance runs from 69 to 86%, a contrast of 17 points.", "The absorption of a small sphere of it in water has no strong, clear peak between 0.5 and 5 eV, but rises to 64 μm² per μm³ by 5 eV. The sphere's plasmon needs ε₁ near −3.5 and a small ε₂.", "The remaining notes are on the crystal's structure and ground state.", "The crystal's relaxation moved far from the starting structure.", "Started from a learned potential's guess instead, DFT relaxes the crystal into another form, with space group P-1 and 18.98 Å³ per atom, which is 31 meV per atom lower.", "Another structure of this formula, one from the Materials Project in space group P-1 too but with its atoms arranged differently, lies 41 meV per atom below the crystal."]}, "run_times": {"this_property": ["r²SCAN single point with independent-particle optics (8 atoms, 448 k-points, 96 bands, k·p interpolation between the k-points): 31 s on 16 vCPUs (AMD EPYC)."]}}